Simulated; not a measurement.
{"formula": "Ni3TeO6", "space_group": "R3", "property": "sound speeds, the Debye temperature, and rough estimates of the thermal conductivity", "method": {"name": "Christoffel's equation for sound, starting from the crystal as relaxed in PBE+U (U = 6.2 eV on Ni)", "program": "dft", "run_in": "PBE+U", "by_quantity": ["Debye temperature, longitudinal speed of sound, transverse speed of sound: PBE+U, from the elastic constants"], "in_general": "The elastic constants, from strained cells in the ground state's own method, give the speeds and the Debye temperature. Cahill's model gives the conductivity of a glass, and Slack's formula a rough one for the crystal, with no scattering calculated and the anharmonicity guessed from Poisson's ratio. In our test on 51 measured crystals, with r²SCAN's elastic constants, Slack's was typically off by a factor of 2.6, either way. The ground state's own program gives the stresses. Our own scripts fit the elastic constants to them, and apply the published formulas."}, "values": {"longitudinal_sound_speed_of_a_polycrystal_in_km/s": 6.42, "shear_sound_speed_of_a_polycrystal_in_km/s": 3.47, "Debye_mean_of_the_sound_speeds_in_km/s": 3.87, "highest_sound_speed_in_any_direction_in_km/s": 6.67, "lowest_sound_speed_in_any_direction_in_km/s": 3.24, "acoustic_impedance_of_a_polycrystal_in_MRayl": 38.9, "Debye_temperature_from_the_elastic_constants_in_K": 518, "least_lattice_thermal_conductivity_at_300_K_by_Cahill's_model_in_W/(m_K)": 1.24, "lattice_thermal_conductivity_at_300_K_by_Slack's_formula_in_W/(m_K)": 9.2}, "structure": {"cell": {"a": 5.198, "c": 14.036}, "sites": [["Ni", "3a", 0, 0, 0], ["Ni", "3a", 0, 0, 0.2043], ["Ni", "3a", 0, 0, 0.4932], ["Te", "3a", 0, 0, 0.694], ["O", "9b", 0.0307, 0.6913, 0.7634], ["O", "9b", 0.0411, 0.3721, 0.2692]], "relaxed_in": "PBE+U (U = 6.2 eV on Ni)", "starting_structure": "a measured one from the Crystallography Open Database"}, "notes_on_the_results": {"notes": ["Sound, from the elastic constants by the DFT code's PBE+U: in a polycrystal 6.42 km/s lengthwise and 3.47 in shear, from a bulk modulus of 153 GPa, a shear modulus of 72.9 GPa and a density of 6.06 g/cm³. Its acoustic impedance is 38.9 MRayl.", "The three waves' speeds in km/s are 6.64, 3.62 and 3.25 along a; 6.25, 3.35 and 3.35 along c. Over all directions they range from 3.24 to 6.67.", "Debye temperature: 518 K, from a mean speed of 3.87 km/s, which is over the single crystal's directions and weights the slowest waves most.", "Cahill's model gives 1.24 W/(m K) at 300 K for the conductivity that its lattice would have as a glass, which is roughly the least that it could have.", "Slack's formula gives 9.2 W/(m K) at 300 K, for 10 atoms in the primitive cell and a Grüneisen parameter of 1.74, which is only guessed from Poisson's ratio, 0.29. No scattering of phonons was calculated."]}, "run_times": {"this_calculation": ["PBE+U relaxation in a fixed cell for the elastic constants, 5 runs (10 atoms, 196 k-points, spin-polarised): from 12 s (2 steps) to 50 s (4 steps) on 16 vCPUs (AMD EPYC), summing to 2.1 min."]}}